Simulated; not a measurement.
{"formula": "TlAlTe2", "space_group": "I4/mcm", "property": "spin–orbit splittings at the band edges", "method": {"name": "r²SCAN with spin–orbit coupling", "program": "dft", "known_error": "In our tests on 11 semiconductors with no atom heavier than tellurium, r²SCAN's split-off energies were typically 5% under the measured ones (in Carrier and Wei, arXiv:cond-mat/0403409), while its gaps are usually too narrow, and its spin splittings have had only one test against measurement (Sakano et al., arXiv:1205.3005)."}, "notes": ["The bands, and so the gap, were made self-consistent with spin–orbit coupling, with no atom moved.", "The crystal has an inversion, which with time reversal keeps every level twofold, so no band's spins are split.", "Coordinates of k are in the reciprocal axes of the conventional cell.", "The remaining notes are on the crystal's structure and ground state.", "Without spin–orbit coupling, a narrow gap in r²SCAN+rVV10 of a compound of Sb, Te, Hg or Tl can be too wide as well as too narrow.", "With spin–orbit coupling a gap in r²SCAN+rVV10 is usually too narrow, so it needn't be nearer the real one than the gap without."], "structure": {"cell": {"a": 8.528, "c": 6.812}, "sites": [["Tl", "4a", 0, 0, 0.25], ["Al", "4b", 0, 0.5, 0.25], ["Te", "8h", 0.1676, 0.6676, 0]], "relaxed_in": "r²SCAN+rVV10", "starting_structure": "a calculated one, made by putting other elements into a structure from the Materials Project or the Crystallography Open Database and relaxing it with the learned potential PET-OMat"}, "values": {"r²SCAN_gap_without_the_coupling_eV": 0.9, "r²SCAN_gap_with_the_coupling_eV": 0.69, "valence_top_at": "near k = (0, 0, 0.75)", "conduction_bottom_at": "zone-boundary point k = (1, 0, 0)", "valence_spin_splitting_meV": 0, "valence_spin_splitting_coefficient_α_eV_Å": 0, "conduction_spin_splitting_meV": 0, "conduction_spin_splitting_coefficient_α_eV_Å": 0}, "ground_state": {"method": "r²SCAN+rVV10", "program": "dft", "energy_above_hull_meV_per_atom": 0, "magnetic_order": "none"}, "notes_on_the_results": {"notes": ["Without the coupling, neither edge is a threefold level that lies clear of the other bands, so no split-off energy is given."]}, "run_times": {"this_property": ["r²SCAN single point, 2 runs (8 atoms): 4 s (192 k-points) and 8 s (45 k-points) on 4 vCPUs.", "r²SCAN single point with band energies, 2 runs (8 atoms, 96 k-points): 9 s (bands at 8 k-points) and 20 s (bands at 59 k-points) on 4 vCPUs (Intel Xeon).", "r²SCAN+SOC single point with band energies (8 atoms, 4×4×4 k-mesh, with a search for the band edges over many further k-points): 20 s on 16 vCPUs (Intel Xeon).", "Together these used 8.1 vCPU-minutes."]}}